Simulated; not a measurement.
{"formula": "Ba2Ce(CO3)3F", "space_group": "P2_1/m", "property": "a calculation that gave no result", "of": {"calculation": "the phonons' Boltzmann equation", "settings": {"functional": "r2SCAN+U", "temperature": 300, "grain": 100}}, "method": {"name": "the phonons' Boltzmann equation, for the crystal as relaxed in r²SCAN+U (U = 1 eV on Ce)", "program": "dft"}, "notes": ["The remaining notes are on the crystal's structure and ground state.", "In our tests on UO₂, CeO₂ and CeF₃, the gap in r²SCAN+U was about 1 to 3 eV too narrow (against the measured gaps in Chen and Kaltsoyannis, J. Phys. Chem. C 126, 11426, 2022; Lukens et al., Chemical Science, 2023; and Itoh et al., Journal of Luminescence, 2009).", "r²SCAN+U can choose the wrong magnetic order, or give one to a crystal that really has none."], "caution": "The crystal's structure or ground state is in some doubt; see the notes after the results.", "structure": {"cell": {"a": 6.635, "b": 5.103, "c": 13.108, "beta": 102.78}, "sites": [["Ba", "2e", 0.2152, 0.25, 0.4254], ["Ba", "2e", 0.2747, 0.25, 0.0841], ["Ce", "2e", 0.2267, 0.25, 0.7391], ["C", "2e", 0.6679, 0.25, 0.3709], ["C", "2e", 0.7463, 0.25, 0.0729], ["C", "2e", 0.7861, 0.25, 0.7735], ["O", "2e", 0.6103, 0.25, 0.7984], ["O", "2e", 0.8082, 0.25, 0.3159], ["O", "2e", 0.8658, 0.25, 0.0092], ["O", "4f", 0.1206, 0.5336, 0.237], ["O", "4f", 0.3212, 0.5315, 0.8976], ["O", "4f", 0.4017, 0.5302, 0.6049], ["F", "2e", 0.983, 0.25, 0.5718]], "relaxed_in": "r²SCAN+U (U = 1 eV on Ce)", "starting_structure": "a measured one from the Crystallography Open Database"}, "ground_state": {"method": "r²SCAN+U", "program": "dft", "energy_above_hull_meV_per_atom": 0, "magnetic_order": "ferromagnetic", "kind_of_order_is_decided_in_this_method": false}, "notes_on_the_results": {"notes": ["The conductivity isn't settled, since in 1 of the first 2 pairs of displaced supercells the electrons settled with other magnetic moments than the crystal's at rest.", "The remaining notes are on the crystal's structure and ground state.", "The magnetic order is undecided, since the lowest states are too close to rank with confidence."]}, "run_times": {"this_calculation": ["Drawing of randomly displaced supercells: 4 s on 4 vCPUs (Intel Xeon).", "r²SCAN+U single point, with its SCF unconverged, 2 runs (160 atoms, 2 k-points, spin-polarised): 19 to 24 min each on 16 vCPUs (Intel Xeon).", "r²SCAN+U single point, 2 runs (160 atoms, 2 k-points, spin-polarised): 32 min to 4.9 h each on 32 vCPUs (Intel Xeon).", "r²SCAN+U single point, 2 runs (96 atoms, 2 k-points, spin-polarised): 7.1 to 12 min each on 16 vCPUs.", "Together these used 190 vCPU-hours."]}}